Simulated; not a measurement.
{"formula": "MgCo6Zn6", "space_group": "Immm", "property": "plasma frequency and Fermi velocity", "method": {"name": "r²SCAN", "program": "The DFT code and BoltzTraP2 26.3.1", "known_error": "In our tests on 28 metals, its plasma frequencies missed the measured ones by 13% in the median and were mostly too high, most of all in the magnets Fe and FeSn, at 1.7 and 2.6 times the measured."}, "notes": ["BoltzTraP2 interpolated the bands from 4508 irreducible k-points. The sums over the Fermi surface are at 300 K, without spin–orbit coupling. The plasma frequency is Drude's, unscreened. All electrons are taken to have one mean free path λ, which isn't calculated. Correlations that make electrons heavier are left out.", "These are the figures of the magnetic order that is given, and can change much with that order.", "The remaining notes are on the crystal's structure and ground state.", "r²SCAN puts the magnetic metals Cr, Fe and Co too low in energy beside many of their compounds, so one that has been made can seem unstable, most of all where that element is among its competing phases.", "r²SCAN can give a metal moments that are too large, or that the real one lacks, and can choose the wrong order."], "structure": {"cell": {"a": 4.837, "b": 8.446, "c": 8.38}, "sites": [["Mg", "2a", 0, 0, 0], ["Co", "4h", 0, 0.259, 0.5], ["Co", "8k", 0.25, 0.25, 0.25], ["Zn", "4g", 0, 0.3267, 0], ["Zn", "4i", 0, 0, 0.344], ["Zn", "4j", 0.5, 0, 0.1856]], "relaxed_in": "r²SCAN", "starting_structure": "a calculated one from the Alexandria database"}, "values": {"plasma_frequency_eV": 5.07, "rms_fermi_velocity_1e5_m_per_s": 5.8, "resistivity_times_mean_free_path_1e-16_ohm_m2": 14.4, "lowest_plasma_frequency_eV": 4.39, "highest_plasma_frequency_eV": 6.05, "resistivity_times_mean_free_path_along_best_axis_1e-16_ohm_m2": 13.5, "resistivity_times_mean_free_path_along_worst_axis_1e-16_ohm_m2": 15.4, "spin_polarisation_of_current_percent": 75}, "ground_state": {"method": "r²SCAN", "program": "dft", "energy_above_hull_meV_per_atom": 48, "magnetic_order": "ferromagnetic"}, "notes_on_the_results": {"notes": ["The plasma frequency is 6.05 eV along b, 4.61 along c and 4.39 along a, with a root mean square of 5.07.", "The resistivity times λ is 13.5 × 10⁻¹⁶ Ω m² along b, 14.5 along c and 15.4 along a, with a harmonic mean of 14.4.", "The mean plasma frequency is 4.73 eV for the majority spin and 1.81 eV for the minority spin, which add in squares. In these sums the two spins have 0.14 and 0.25 states per eV and atom, with root-mean-square velocities of 9.05 and 2.58 × 10⁵ m/s. With one relaxation time, the current's spin polarisation is 75%, in favour of the majority spin."]}, "run_times": {"this_property": ["r²SCAN single point with band energies, 20 runs (13 atoms, 576 k-points, spin-polarised): from 29 s (bands at 89 k-points) to 3.4 min (bands at 320 k-points) on 16 vCPUs, summing to 26 min.", "BoltzTraP2, band interpolation and Boltzmann transport, 4 runs (13 atoms, 17 bands): from 15 s (89 irreducible k-points) to 32 s (1,408 irreducible k-points) on 4 vCPUs (AMD EPYC), summing to 85 s.", "BoltzTraP2, band interpolation and Boltzmann transport (13 atoms, 18 bands, 4,508 irreducible k-points): 1.9 min on 32 vCPUs (Intel Xeon).", "Together these used 8.0 vCPU-hours."]}}